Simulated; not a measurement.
{"formula": "Ca4AsPO", "space_group": "I4mm", "property": "Seebeck coefficient against doping and temperature", "of": {"carriers": "electrons"}, "method": {"name": "Boltzmann equation at a constant relaxation time, on HSE06's bands with spin–orbit coupling, as our own script fitted them to its levels and r²SCAN's", "program": "The DFT code and BoltzTraP2 26.3.1", "known_error": "In our only tests with gaps over 1 eV in r²SCAN, on three oxides and TiCoSb, whose gaps reach 2.2 eV, it fell short of all 14 measured coefficients, typically by a third."}, "notes": ["BoltzTraP2 interpolated the bands from 94 k-points that symmetry leaves distinct, and misses further points near the edges by about 1 meV.", "Each mass is that of one parabolic band with as many electrons and the same conductivity or Seebeck coefficient.", "The values without an axis are for grains of all orientations side by side.", "While one sign of carrier conducts, the coefficient depends on how the relaxation time changes with energy, and not on its length. The second set of values has scattering in proportion to the density of states, which in doped crystals missed measurements by more, nearly always falling short, and sometimes had the wrong sign.", "The highest power factor is sought among the dopings of 10¹⁷ to 10²¹ per cm³ that give the coefficient the carriers' own sign, and leave the Fermi level within 0.5 eV of the gap.", "Doping only moves the Fermi level in the static crystal's bands, which is crude at 10²¹ per cm³. Phonon drag and polarons are left out, and whether the crystal can be so doped or so heated isn't calculated.", "The remaining notes are on the crystal's structure and ground state.", "The gap in r²SCAN is typically 20 to 30% too narrow, by our tests."], "caution": "Some of these results are doubtful; see the notes after them.", "values": {"net_doping_per_cm3": [1e+18, 1e+19, 1e+20, 1e+21], "seebeck_coefficient_microvolt_per_K": {"300 K": [-364, -178, -53, null], "600 K": [-456, -262, -102, null], "900 K": [-513, -317, -143, null]}, "seebeck_coefficient_with_scattering_by_density_of_states_microvolt_per_K": {"300 K": [-312, -133, -23, null], "600 K": [-399, -207, -52, null], "900 K": [-450, -255, -81, null]}, "seebeck_coefficient_by_axis_microvolt_per_K": {"a": {"300 K": [-364, -177, -53, null], "600 K": [-455, -261, -102, null], "900 K": [-513, -317, -144, null]}, "c": {"300 K": [-368, -182, -56, null], "600 K": [-461, -267, -102, null], "900 K": [-512, -316, -134, null]}}, "conductivity_over_relaxation_time_1e18_per_ohm_m_s": {"300 K": [0.088, 0.86, 7.1, null], "600 K": [0.08, 0.78, 6.7, null], "900 K": [0.071, 0.7, 6.2, null]}, "conductivity_over_relaxation_time_by_axis_1e18_per_ohm_m_s": {"a": {"300 K": [0.12, 1.1, 9.3, null], "600 K": [0.11, 1.0, 8.9, null], "900 K": [0.095, 0.94, 8.2, null]}, "c": {"300 K": [0.028, 0.28, 2.5, null], "600 K": [0.027, 0.26, 2.4, null], "900 K": [0.024, 0.24, 2.1, null]}}, "fermi_level_above_the_conduction_band_bottom_eV": {"300 K": [-0.04, 0.03, 0.19, null], "600 K": [-0.15, -0.02, 0.17, null], "900 K": [-0.27, -0.09, 0.15, null]}, "conductivity_mass_in_electron_masses": {"300 K": [0.32, 0.33, 0.4, null], "600 K": [0.35, 0.36, 0.42, null], "900 K": [0.4, 0.4, 0.45, null]}, "seebeck_mass_in_electron_masses": {"300 K": [0.37, 0.37, 0.39, null], "600 K": [0.37, 0.37, 0.4, null], "900 K": [0.39, 0.39, 0.41, null]}, "highest_power_factor_over_relaxation_time_1e10_W_per_m_K2_s": {"300 K": 2.8, "600 K": 7.3, "900 K": 13}, "doping_at_that_power_factor_per_cm3": {"300 K": 2e+19, "600 K": 5e+19, "900 K": 1e+20}, "seebeck_coefficient_at_that_power_factor_microvolt_per_K": {"300 K": -142, "600 K": -142, "900 K": -145}, "gap_of_these_bands_eV": 1.98}, "structure": {"cell": {"a": 4.508, "c": 15.245}, "sites": [["Ca", "2a", 0, 0, 0], ["Ca", "2a", 0, 0, 0.3455], ["Ca", "4b", 0, 0.5, 0.1679], ["As", "2a", 0, 0, 0.8071], ["P", "2a", 0, 0, 0.5342], ["O", "2a", 0, 0, 0.164]], "relaxed_in": "r²SCAN", "starting_structure": "a calculated one from the Alexandria database"}, "ground_state": {"method": "r²SCAN", "program": "dft", "energy_above_hull_meV_per_atom": 1, "magnetic_order": "none"}, "notes_on_the_results": {"notes": ["The bands are r²SCAN's, corrected by a fit to HSE06's own levels at 56 k-points. Near the edges the fit misses a point that is left out of it by about 5 meV, on average.", "The bands have a gap of 1.98 eV, against a gap of 1.59 eV in r²SCAN with spin–orbit coupling.", "Within 0.3 eV of their bottom, the conduction bands have minima at the zone-boundary point k = (0, 0, 1) (one valley). Here k is in the reciprocal axes of the conventional cell. Valleys with a barrier of under 15 meV between them count as one.", "A null Seebeck coefficient at one doping is where the Fermi level would lie over 0.5 eV beyond the gap, which wasn't calculated."]}, "run_times": {"this_property": ["r²SCAN+SOC single point with band energies, 3 runs (7 atoms, 75 k-points): from 13 s (bands at 33 k-points) to 30 s (bands at 51 k-points) on 16 vCPUs (Intel Xeon), summing to 72 s.", "r²SCAN+SOC single point with band energies, 3 runs (7 atoms, 75 k-points): from 21 s (bands at 4 k-points) to 25 s (bands at 8 k-points) on 4 vCPUs (Intel Xeon), summing to 69 s.", "Gaussian-process model of a hybrid's correction to the bands, 3 runs: 1 to 2 s each on 4 vCPUs (AMD EPYC), summing to 4 s.", "HSE06+SOC single point with band energies, 2 runs (7 atoms, 32 k-points, light settings): 42 s (bands at 20 k-points) and 2.4 min (bands at 28 k-points) on 16 vCPUs.", "BoltzTraP2, band interpolation and Boltzmann transport (7 atoms, 18 bands, 94 irreducible k-points): 5 s on 4 vCPUs (AMD EPYC).", "BoltzTraP2, band interpolation and search for valleys (7 atoms, 18 bands, 94 irreducible k-points): 3 s on 4 vCPUs (AMD EPYC).", "Together these used 74 vCPU-minutes."]}}